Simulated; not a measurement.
{"formula": "Ti3Ge", "space_group": "Pmmn", "property": "plasma frequency and Fermi velocity", "method": {"name": "r²SCAN", "program": "The DFT code and BoltzTraP2 26.3.1", "known_error": "In our tests on 28 metals, its plasma frequencies missed the measured ones by 13% in the median and were mostly too high, most of all in the magnets Fe and FeSn, at 1.7 and 2.6 times the measured."}, "notes": ["BoltzTraP2 interpolated the bands from 1152 irreducible k-points. The sums over the Fermi surface are at 300 K, without spin–orbit coupling. The plasma frequency is Drude's, unscreened. All electrons are taken to have one mean free path λ, which isn't calculated. Correlations that make electrons heavier are left out.", "These are the figures of the magnetic order that is given, and can change much with that order."], "caution": "The crystal's structure or ground state is in some doubt; see the notes after the results.", "structure": {"origin_choice": 2, "cell": {"a": 4.533, "b": 5.447, "c": 5.18}, "sites": [["Ti", "2a", 0.25, 0.25, 0.1212], ["Ti", "4e", 0.25, 0.0017, 0.6471], ["Ge", "2b", 0.25, 0.75, 0.1692]], "relaxed_in": "r²SCAN", "starting_structure": "a calculated one from the Open Quantum Materials Database"}, "values": {"plasma_frequency_eV": 2.34, "rms_fermi_velocity_1e5_m_per_s": 2.42, "resistivity_times_mean_free_path_1e-16_ohm_m2": 23.6, "lowest_plasma_frequency_eV": 2.1, "highest_plasma_frequency_eV": 2.69, "resistivity_times_mean_free_path_along_best_axis_1e-16_ohm_m2": 18.7, "resistivity_times_mean_free_path_along_worst_axis_1e-16_ohm_m2": 27.6}, "ground_state": {"method": "r²SCAN", "program": "dft", "energy_above_hull_meV_per_atom": 66, "magnetic_order": "antiferromagnetic", "kind_of_order_is_decided_in_this_method": false}, "notes_on_the_results": {"notes": ["The plasma frequency is 2.69 eV along b, 2.17 along a and 2.10 along c, with a root mean square of 2.34. On their own k-mesh, these sums have 0.57 states per eV and atom at the Fermi level.", "The resistivity times λ is 18.7 × 10⁻¹⁶ Ω m² along b, 26.7 along a and 27.6 along c, with a harmonic mean of 23.6.", "The remaining notes are on the crystal's structure and ground state.", "Another structure of this formula, one built by analogy in space group P4_2/n, lies 60 meV per atom below the crystal.", "Another structure of this formula, one from the Materials Project in space group I-4, lies 50 meV per atom below the crystal.", "The magnetic order is undecided, since the lowest states are too close to rank with confidence. Only some starts reach its moments, and DFT often gives such a metal moments that the real one lacks, so this one's may not be real."]}, "run_times": {"this_property": ["r²SCAN single point with band energies, 6 runs (8 atoms, 672 k-points, spin-polarised): from 31 s (bands at 438 k-points) to 40 s (bands at 320 k-points) on 16 vCPUs (AMD EPYC), summing to 3.6 min.", "BoltzTraP2, band interpolation and Boltzmann transport, 3 runs (8 atoms, 16 bands): from 6 s (162 irreducible k-points) to 13 s (1,152 irreducible k-points) on 4 vCPUs (AMD EPYC), summing to 27 s.", "Together these used 60 vCPU-minutes."]}}